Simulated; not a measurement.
{"formula": "Bi2TeO6", "space_group": "Cmce", "property": "quasiparticle band gap", "method": {"name": "G₀W₀ from r²SCAN, without phonons or spin–orbit coupling, but for the values that name the coupling", "program": "dft", "known_error": "In our tests on nine simple compounds of Tl, Pb or Bi, G₀W₀ from r²SCAN was 0.3 eV too wide on average with spin–orbit coupling."}, "notes": ["For the gap with spin–orbit coupling, each band edge is moved as the coupling moves it in r²SCAN.", "Excitons absorb light below this gap: by some tens of meV in a covalent semiconductor, by up to several tenths of an eV in an oxide, and by 1 to 4 eV where molecular ions or separate groups, such as NO₂⁻ or VO₄³⁻, hold them.", "The DFT code gives the quasiparticle levels, and our own scripts extrapolate them in plane waves and k-points and interpolate them onto a denser mesh of k-points.", "Coordinates of k are in the reciprocal axes of the conventional cell.", "The remaining notes are on the crystal's structure and ground state.", "A real form can lie above another if it is made at high pressure or temperature. DFT can also misrank two forms, as r²SCAN puts rutile above anatase, and hcp Co above bcc."], "caution": "Some of these results are doubtful; see the notes after them.", "structure": {"cell": {"a": 5.387, "b": 16.665, "c": 5.386}, "sites": [["Bi", "8f", 0, 0.1729, 0.4869], ["Te", "4a", 0, 0, 0], ["O", "8e", 0.25, 0.2483, 0.25], ["O", "8e", 0.25, 0.4721, 0.25], ["O", "8f", 0, 0.1094, 0.0778]], "relaxed_in": "r²SCAN", "starting_structure": "a calculated one from the Materials Project"}, "values": {"band_gap_eV": 3.21, "gap_type": "direct, or nearly so", "valence_top_at": "zone-boundary point k = (0, 1, 0)", "conduction_bottom_at": "zone-boundary point k = (0, 1, 0)", "least_direct_gap_eV": 3.21, "numerical_error_eV": 0.06, "quasiparticle_weight_at_valence_top": 0.77, "quasiparticle_weight_at_conduction_bottom": 0.8, "gap_between_the_same_states_in_r²SCAN_eV": 2.05, "gap_between_the_same_states_with_bare_exchange_eV": 10.0, "band_gap_with_spin_orbit_eV": 3.2, "least_direct_gap_with_spin_orbit_eV": 3.2}, "ground_state": {"method": "r²SCAN", "program": "dft", "energy_above_hull_meV_per_atom": 8, "band_gap_eV": 2.04, "band_gap_with_spin_orbit_eV": 2.03, "magnetic_order": "none"}, "notes_on_the_results": {"notes": ["Other k-points, in another valley or along a flat band, lie so near an edge in energy that whether the gap is direct is too close to tell. Taken at face value, the valence band is about as high at a point near k = (0.22, 1, 0.13) as at the zone-boundary point k = (0, 1, 0).", "On 24 k-points, with the screening and the empty bands cut off at 100 eV, G₀W₀'s gap is an unconverged 3.12 eV. Extrapolating the mesh, from 15 and 24 points, changes that by 0.00 eV. Extrapolating the basis, by runs with harder PAW files and cutoffs of up to 260 eV on a coarser mesh, and by a remainder that is fitted to higher cutoffs in small cells, changes it by +0.09 eV. The numerical error is about ±0.06 eV, mostly from the basis.", "Spin–orbit coupling changes r²SCAN's gap by under 0.02 eV.", "The remaining notes are on the crystal's structure and ground state.", "The crystal lies 8 meV per atom above another structure of this formula, one from our own calculations in space group P2_1/c."]}, "run_times": {"this_property": ["G₀W₀@r²SCAN quasiparticle energies with their ground state, 4 runs (18 atoms): from 16 s (4 k-points, 631 bands, 100 eV screening cutoff) to 59 s (4 k-points, 1,261 bands, 165 eV screening cutoff) on 4 vCPUs, summing to 2.2 min.", "G₀W₀@r²SCAN quasiparticle energies with their ground state, 2 runs (18 atoms): 13 s (24 k-points, 631 bands, 100 eV screening cutoff) and 47 s (4 k-points, 2,399 bands, 260 eV screening cutoff) on 16 vCPUs (AMD EPYC).", "r²SCAN single point with band energies, 2 runs (18 atoms, 36 k-points): 7 s (bands at 2 k-points) and 14 s (bands at 10 k-points) on 4 vCPUs (Intel Xeon).", "r²SCAN+SOC single point with band energies (18 atoms, 36 k-points, with a search for the band edges over many further k-points): 11 s on 16 vCPUs (AMD EPYC).", "Together these used 29 vCPU-minutes."]}}